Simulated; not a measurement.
{"formula": "Cu4BrCl5", "space_group": "Pmmn", "property": "orbital make-up of the electronic states", "method": {"name": "r²SCAN+U (U = 3 eV on Cu), with Löwdin's projections of the states", "program": "our DFT code", "known_error": "In our tests on eleven compounds of Cr to Ni, VASP's U, which acts on other orbitals than our DFT code's, gave the d states 1 to 9 points more of the valence edge, in one made the lowest empty state another band's, and moved the d states' centre up by up to 0.4 eV and the anion's p down by up to 0.6 in the five where those were compared, while another choice of orbitals often changes a share by 10 to 60% of itself."}, "notes": ["Our DFT code projects the states on free atoms' orbitals, made orthogonal by Löwdin's method, and our own script averages over energy, so counts and shares are approximate.", "A shell's centre is the mean energy of the middle 80% of its filled states, over all its element's atoms, and its marks are the means around their 10% and 90% points. Its count includes its share of the bonds, so a formally empty shell has one too.", "Energies are from the valence-band top, and states are counted down to −12 eV, or −17 for Br 4p and Cl 3p. A shell may have gaps between its marks, so its centre is a mean and needn't be a level. Weight in a distant band can pull a mark far out, and the centre too.", "The U lowers the filled states of the shell that it acts on and raises the empty ones, so these figures depend on its size.", "The shares of the highest filled and the lowest empty state are means over any states that are degenerate with them. Those within 0.3 eV can differ, since a flatter band nearby can outweigh that state.", "The rest of the states lies in shells that aren't named, such as most elements' outer s, or in no orbital, as between the atoms. Most metals' empty p shells aren't projected on, so their neighbours' counts and shares take in part of that weight.", "These states are calculated without spin–orbit coupling, which would split Br 4p.", "The remaining notes are on the crystal's structure and ground state.", "In our tests on five chlorides and bromides, the gap in r²SCAN with a U was up to 1.5 eV too narrow.", "r²SCAN+U can choose the wrong magnetic order, or give one to a crystal that really has none."], "caution": "The crystal's structure or ground state is in some doubt; see the notes after the results.", "values": {"filled_shells": {"Cu 3d": {"electrons_per_atom": 9.6, "centre_eV": -2.89, "lower_mark_eV": -4.7, "upper_mark_eV": -1.0}, "Br 4p": {"electrons_per_atom": 5.5, "centre_eV": -2.73, "lower_mark_eV": -4.5, "upper_mark_eV": -0.7}, "Cl 3p": {"electrons_per_atom": 5.5, "centre_eV": -3.57, "lower_mark_eV": -5.7, "upper_mark_eV": -1.2}}, "shares_within_0.3_eV_of_the_valence_band_top_percent": {"Cu 3d": 52, "Cl 3p": 30, "Br 4p": 16, "the rest": 2}, "shares_within_0.3_eV_of_the_conduction_band_bottom_percent": {"Cu 3d": 58, "Cl 3p": 33, "Br 4p": 6, "the rest": 3}, "shares_of_the_highest_filled_state_percent": {"Cu 3d": 56, "Cl 3p": 35, "Br 4p": 6, "the rest": 3}, "shares_of_the_lowest_empty_state_percent": {"Cu 3d": 61, "Cl 3p": 26, "Br 4p": 10, "the rest": 4}, "other_spins_edge_below_the_valence_band_top_eV": 0.19, "other_spins_edge_above_the_conduction_band_bottom_eV": 3.15, "top_and_bottom_have_opposite_spins": false}, "structure": {"origin_choice": 2, "cell": {"a": 6.985, "b": 10.342, "c": 5.874}, "sites": [["Cu", "4e", 0.25, 0.0093, 0.0086], ["Cu", "4f", 0.5217, 0.25, 0.5198], ["Br", "2a", 0.25, 0.25, 0.2699], ["Cl", "2b", 0.25, 0.75, 0.7474], ["Cl", "8g", 0.0015, 0.5776, 0.2263]], "relaxed_in": "r²SCAN+U (U = 3 eV on Cu)", "starting_structure": "a calculated one from the Alexandria database"}, "ground_state": {"method": "r²SCAN+U", "program": "our DFT code", "energy_above_hull_meV_per_atom": 28, "magnetic_order": "ferromagnetic", "kind_of_order_is_decided_in_this_method": false}, "notes_on_the_results": {"notes": ["The remaining notes are on the crystal's structure and ground state.", "The magnetic order is undecided, since the lowest states are too close to rank with confidence.", "The gap depends on the order: in r²SCAN+U and on the same k-points, another state, with opposed spins and no net moment, has a gap of 0.20 eV.", "The electrons with a U may settle in several states, and this is the lowest that a search found in this cell."]}, "run_times": {"this_property": ["Our DFT code, r²SCAN+U single point with density of states (20 atoms, 120 k-points, 480-point k-mesh for the density of states, spin-polarised): 3.2 min on 16 vCPUs (Intel Xeon)."]}}